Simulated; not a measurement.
{"formula": "NaHg2AlF8", "space_group": "C2/m", "property": "electric field gradients and quadrupole couplings", "method": {"name": "r²SCAN", "program": "dft", "known_error": "These runs use's own PAW data, which differ from the ground state's."}, "notes": ["The gradients are for atoms at rest. Vzz is the tensor's principal value of largest size. A coupling is the size of eQVzz/h, for the isotope's tabulated quadrupole moment Q (Stone, IAEA, INDC(NDS)-0833, 2021). A site's number counts its element's sites in the structure's order.", "Spin–orbit coupling is left out, which can move the gradients at and beside Hg. In our tests it moved some heavy elements' by next to nothing, and Bi's in Bi₂Se₃ by over half.", "We haven't compared a gradient at Hg with measurement, so the known error doesn't cover it.", "The remaining notes are on the crystal's structure and ground state.", "The gap of a halide in r²SCAN is typically 25 to 35% too narrow, by our tests.", "With spin–orbit coupling a gap in r²SCAN is usually too narrow, so it needn't be nearer the real one than the gap without."], "caution": "Some of these results are doubtful; see the notes after them.", "structure": {"cell": {"a": 7.006, "b": 7.005, "c": 6.833, "beta": 92.64}, "sites": [["Na", "2a", 0, 0, 0], ["Hg", "4i", 0.4572, 0, 0.7433], ["Al", "2c", 0, 0, 0.5], ["F", "4i", 0.2617, 0, 0.4804], ["F", "4i", 0.3082, 0, 0.0294], ["F", "8j", 0.0229, 0.1754, 0.6931]], "relaxed_in": "r²SCAN", "starting_structure": "a calculated one from the Alexandria database"}, "values": {"sites": {"Na": {"Vzz_1e21_V_per_m2": -1.87, "asymmetry": 0.92, "isotope": "23Na", "quadrupole_coupling_size_MHz": 4.7, "highest_NQR_line_MHz": 2.66}, "Hg": {"Vzz_1e21_V_per_m2": -15.7, "asymmetry": 0.14, "Vzz_axis": "towards a neighbouring F", "isotope": "201Hg", "quadrupole_coupling_size_MHz": 147, "highest_NQR_line_MHz": 73.9}, "Al": {"Vzz_1e21_V_per_m2": 1.3, "asymmetry": 0.56, "isotope": "27Al", "quadrupole_coupling_size_MHz": 4.62, "highest_NQR_line_MHz": 1.31}, "F1": {"Vzz_1e21_V_per_m2": 9.32, "asymmetry": 0.98}, "F2": {"Vzz_1e21_V_per_m2": -7.77, "asymmetry": 0.76}, "F3": {"Vzz_1e21_V_per_m2": 8.36, "asymmetry": 0.43}}}, "ground_state": {"method": "r²SCAN", "program": "dft", "energy_above_hull_meV_per_atom": 52, "magnetic_order": "none"}, "notes_on_the_results": {"notes": ["Where the asymmetry is near 1, Vzz's sign and axis say little."]}, "run_times": {"this_property": ["r²SCAN single point with electric field gradients (12 atoms, 256 k-points): 48 s on 4 vCPUs (Intel Xeon)."]}}